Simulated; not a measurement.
{"formula": "CaO2", "space_group": "C2/c", "property": "effective masses", "method": {"name": "r²SCAN without spin–orbit coupling or phonons, as the bare bands' conductivity masses, averaged over each edge's carriers at 300 K", "program": "The DFT code and BoltzTraP2 26.3.1", "known_error": "In our tests against HSE06 with spin–orbit coupling, r²SCAN's mean masses were 8% off for the electrons of 12 semiconductors and 13% off for the holes of nine, which were mostly too light."}, "notes": ["A carrier's mass is the harmonic mean over directions.", "The distance to the next band is the least at one k-point, among the states within 0.1 eV of the edge.", "Coordinates of k are in the reciprocal axes of the conventional cell.", "The remaining notes are on the crystal's structure and ground state.", "The gap in r²SCAN is typically 20 to 30% too narrow, by our tests."], "values": {"electron_mass_mₑ": 1.6, "electron_masses_by_direction_mₑ": {"at 26° from c": 0.69, "along b": 3.0, "at 26° from the normal to the bc plane": 8.7}, "electron_density_of_states_mass_mₑ": 3.7, "effective_density_of_conduction_states_at_300_K_per_cm3": 1.8e+20, "conduction_bottom_at": "near k = (0, 0.14, 0)", "distance_to_the_next_conduction_band_eV": 0.82, "hole_mass_mₑ": 1.5, "hole_masses_by_direction_mₑ": {"at 12° from a": 0.85, "at 12° from the normal to the ab plane": 2.0, "along b": 3.4}, "hole_density_of_states_mass_mₑ": 1.7, "effective_density_of_valence_states_at_300_K_per_cm3": 5.7e+19, "valence_top_at": "zone-boundary point k = (1, 0, 0)", "distance_to_the_next_valence_band_eV": 0.51}, "structure": {"cell": {"a": 6.768, "b": 3.636, "c": 6.995, "beta": 118.15}, "sites": [["Ca", "4e", 0, 0.1422, 0.25], ["O", "8f", 0.2434, 0.1434, 0.0879]], "relaxed_in": "r²SCAN", "starting_structure": "a calculated one from the Open Quantum Materials Database"}, "ground_state": {"method": "r²SCAN", "program": "dft", "energy_above_hull_meV_per_atom": 0, "magnetic_order": "none"}, "run_times": {"this_property": ["r²SCAN single point with band energies, 6 runs (6 atoms, 128 k-points): from 5 s (bands at 1 k-point) to 10 s (bands at 299 k-points) on 4 vCPUs (AMD EPYC), summing to 43 s.", "BoltzTraP2, band interpolation and Boltzmann transport (6 atoms, 4 bands, 723 irreducible k-points): 14 s on 4 vCPUs (Intel Xeon).", "Together these used 3.8 vCPU-minutes."]}}